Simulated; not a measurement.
{"subject": "Segregation of O as an interstitial to the coincidence interface of C54 TiSi2(001) with Ti-terminated TiN(111)", "series": ["Guests as interstitials at the coincidence interface of C54 TiSi2(001) with Ti-terminated TiN(111), in which the guest changes", "O as an interstitial at the interfaces of TiSi2 (C54), in which the other material or the faces that meet changes"], "method": "Plane-wave PAW r²SCAN, at a cutoff of 540 eV, with no spin–orbit coupling, zero-point energy or entropy. The periodic cell has 259 sites and one guest for every 1.38 nm² of the interface, 12.6 Å from its images. Its size is fixed, and its second interface, whose atoms are held, is 13.0 Å away across the TiSi2. The learned potential PET-MAD proposed forms at the interface from 66 starts. r²SCAN relaxed 6 of those forms, mostly the likeliest to be lowest. The perfect crystal, in a cell of 96 sites, was searched likewise. Throughout, the perfect crystal included, the guest is an added atom. It may prefer another sort of site, which isn't compared here. A guest beside a vacancy wasn't tried, and a large one may lie lower there. Nor was it tried on the sites of the TiN or inside that, where it may lie lower. Relaxations ran to 0.015 eV/Å, looser than the program's default, on 4 k-points with a Gaussian smearing of 0.25 eV. Each energy is a single point on 19 k-points, at a smearing of 0.15 eV, with a search for lower electronic states, extrapolated to no smearing. In those the program solves a few k-points and interpolates to the rest, which isn't its default, and the search's trials take a coarser mesh. The other cells' meshes are about as dense. The other methods are such single points on r²SCAN's lowest structures, scaled to their own volume of TiSi2: PBEsol (510 eV, lengths × 0.996) and RPBE (510 eV, lengths × 1.0114). Neighbours are an element's atoms up to 1.25 times as far as its nearest. A segregation energy is a form's energy less that of the guest's lowest form in the perfect crystal, so a negative one means that the interface binds it. Whether the guest would dissolve or precipitate isn't tested.", "known_errors": "In our tests on 6 cases at interfaces, twice the area moved the lowest segregation energy by 0.04 eV on average (8% of the mean size, and at most 0.11 eV), and the change in the work of separation by 0.07 eV on average (8% of the mean size, and at most 0.18 eV). Harder searches on other potentials found a form over 0.05 eV lower, in the bulk or at the interface, in none of 20 random cases, and on the faces in 4 of 20. None of those tests had a compound wire or SiO2. An added guest in a conducting compound has many forms. ", "lab_check": "Too few measurements could be compared to pass or fail our segregation energies at interfaces. Against the only one, a loosely measured enthalpy at Al's interface with Al₂O₃, r²SCAN bound the guest too weakly, by 57% of the measured size.", "clean_interface": {"method": "r²SCAN", "surface_cells_of_wire_and_partner": [7, 19], "angle_between_their_shortest_lattice_vectors_deg": 4.2, "wire_strain_percent": 0, "partner_principal_strains_percent": [-3.1, -3.6], "wire_thickness_A": 13.0, "partner_thickness_A": 9.7, "wire_atoms_in_a_full_layer": 21, "wire_atoms_added_at_the_interface": 0, "wires_outer_layers": [{"atoms": 21, "spacing_from_the_partners_first_layer_A": 2.31}], "pairs_across_the_interface": {"Si-N": {"shortest_A": 3.43}, "Si-Ti": {"shortest_A": 2.47, "within_3.25_A": {"pairs_per_nm2": 26.2, "mean_A": 2.76}}, "Ti-N": {"shortest_A": 3.65}, "Ti-Ti": {"shortest_A": 2.58, "within_3.84_A": {"pairs_per_nm2": 21.8, "mean_A": 3.21}}}, "work_of_separation_J_m2": 3.96, "work_of_parting_one_layer_within_the_wire_J_m2": 2.94, "doubts": ["Some of these results are doubtful; see the notes after them."], "found_by": "learned potentials' searches over translations and the number of the wire's formula units, with the lowest forms relaxed in r²SCAN. The orientation and termination were chosen, and the interface was kept sharp.", "notes_on_the_results": {"doubts": ["It has an electronic state 0.27 eV a cell below the one in which it was relaxed."]}}, "doubts": ["Some of these results are doubtful; see the notes after them."], "in_the_perfect_crystal": [{"form": "interstitial", "r²SCAN": {"nearest_site_of_the_clean_cell_A": 1.44, "guest_to_neighbours_A": {"Si": [1.75, 1.76], "Ti": [1.94, 2.35, 2.35]}, "guest_Voronoi_volume_A3": 9.5, "largest_move_of_the_host_A": 0.37, "guest_Bader_charge_e": -1.71, "guest_Hirshfeld_moment_muB": 0.0}, "PBEsol": {"guest_Hirshfeld_moment_muB": 0.0}, "RPBE": {"guest_Hirshfeld_moment_muB": 0.0}}, {"form": "interstitial", "r²SCAN": {"nearest_site_of_the_clean_cell_A": 1.26, "guest_to_neighbours_A": {"Si": [1.68, 1.68], "Ti": [2.24, 2.24]}, "guest_Voronoi_volume_A3": 9.8, "largest_move_of_the_host_A": 0.45, "guest_Bader_charge_e": -1.77, "guest_Hirshfeld_moment_muB": 0.0, "above_the_lowest_eV": 0.04}}], "at_the_interface": [{"form": "interstitial, on the plane", "such_places_per_nm2": 0.73, "r²SCAN": {"nearest_site_of_the_clean_cell_A": 1.83, "guest_to_neighbours_A": {"Ti": [1.93, 1.99, 2.0, 2.0], "Si": [2.29]}, "guest_Voronoi_volume_A3": 9.9, "largest_move_of_the_host_A": 0.24, "guest_Bader_charge_e": -1.37, "guest_Hirshfeld_moment_muB": 0.0, "segregation_energy_eV": -2.77}, "PBEsol": {"guest_Hirshfeld_moment_muB": 0.0}, "RPBE": {"guest_Hirshfeld_moment_muB": 0.0}}, {"form": "interstitial, on the plane", "such_places_per_nm2": 0.73, "r²SCAN": {"nearest_site_of_the_clean_cell_A": 1.84, "guest_to_neighbours_A": {"Ti": [1.91, 1.99, 2.04, 2.05]}, "guest_Voronoi_volume_A3": 11.7, "largest_move_of_the_host_A": 0.93, "guest_Bader_charge_e": -1.34, "guest_Hirshfeld_moment_muB": 0.0, "segregation_energy_eV": -2.75}}, {"form": "interstitial, on the plane", "such_places_per_nm2": 0.73, "r²SCAN": {"nearest_site_of_the_clean_cell_A": 1.79, "guest_to_neighbours_A": {"Ti": [1.94, 2.01, 2.06, 2.08], "Si": [1.96], "N": [2.45]}, "guest_Voronoi_volume_A3": 9.4, "largest_move_of_the_host_A": 0.32, "guest_Bader_charge_e": -1.48, "guest_Hirshfeld_moment_muB": 0.0, "segregation_energy_eV": -2.56}}, {"form": "interstitial, on the plane", "such_places_per_nm2": 0.73, "r²SCAN": {"nearest_site_of_the_clean_cell_A": 1.53, "guest_to_neighbours_A": {"Si": [1.96], "Ti": [1.99, 2.03, 2.04, 2.06]}, "guest_Voronoi_volume_A3": 9.5, "largest_move_of_the_host_A": 0.52, "guest_Bader_charge_e": -1.5, "guest_Hirshfeld_moment_muB": 0.0, "segregation_energy_eV": -2.44}}, {"form": "interstitial, on the plane", "such_places_per_nm2": 0.73, "r²SCAN": {"nearest_site_of_the_clean_cell_A": 1.82, "guest_to_neighbours_A": {"Ti": [1.9, 1.99, 2.03, 2.09], "N": [2.48], "Si": [2.61, 2.79]}, "guest_Voronoi_volume_A3": 11.2, "largest_move_of_the_host_A": 0.87, "guest_Bader_charge_e": -1.32, "guest_Hirshfeld_moment_muB": 0.0, "segregation_energy_eV": -2.31}}, {"form": "interstitial, on the plane", "such_places_per_nm2": 0.73, "r²SCAN": {"nearest_site_of_the_clean_cell_A": 1.7, "guest_to_neighbours_A": {"Si": [1.9], "Ti": [2.0, 2.03, 2.08, 2.19]}, "guest_Voronoi_volume_A3": 10.0, "largest_move_of_the_host_A": 0.66, "guest_Bader_charge_e": -1.53, "guest_Hirshfeld_moment_muB": 0.0, "segregation_energy_eV": -2.22}}], "lowest_form": {"segregation_energy_eV": {"r²SCAN": -2.77, "PBEsol": -2.68, "RPBE": -2.58}, "agreement": "The methods agree on the sign. In r²SCAN, PBEsol and RPBE the interface binds the guest. They span 0.19 eV, or 7% of the largest."}, "cohesion": {"method": "The cell is parted between its two materials by 13 Å of vacuum, with a dipole correction, and relaxed. The change in the work of separation is the guest's energy on the faces less that in its lowest form at the interface (Rice and Wang's measure), so a positive one strengthens it and a negative one embrittles it. This is ideal brittle parting, with no plasticity, and it matters only as far as the guest gathers there. r²SCAN relaxed 9 of the potential's forms on the faces. The two materials stay joined at the cell's second interface.", "lab_check": "This sort missed its lab check, of the sign of a guest's effect on adhesion. With the guest in the lowest form that counted on either face, r²SCAN (in some cases r²SCAN+rVV10) had the right sign in 12 of 13 cases where it lowers a measured adhesion, and in 6 of 11 where it raises one (3 of 11 before we found values on oxides' faces unsound, and stopped counting them). With the guest kept on the wire's face those were 9 of 13 and 9 of 11. Most of the measurements are loose, and a bare face can be far more reactive than a real one.", "doubts": ["Some of these results are doubtful; see the notes after them."], "with_the_guest_on_the_face_of_the_wire": {"form": "added, 1.2 Å beyond the outermost plane of the face of TiSi2", "r²SCAN": {"guest_to_neighbours_A": {"Si": [1.68], "Ti": [1.88]}, "largest_move_of_the_host_A": 0.36, "guest_Bader_charge_e": -1.46, "guest_Hirshfeld_moment_muB": 0.0, "change_in_work_function_eV": 0.17, "segregation_energy_eV": -3.0}, "PBEsol": {"guest_Hirshfeld_moment_muB": 0.0}, "RPBE": {"guest_Hirshfeld_moment_muB": 0.0}, "change_in_work_of_separation_eV_per_guest": {"r²SCAN": -0.23, "PBEsol": -0.26, "RPBE": -0.52}, "at_this_coverage": {"r²SCAN": {"J_m2": -0.03, "percent_of_the_clean_work": -0.7}}, "agreement": "The methods agree on the sign. In r²SCAN, PBEsol and RPBE it lowers the work of this parting, which isn't the easiest. They span 0.29 eV, or 56% of the largest."}, "with_the_guest_on_the_face_of_the_other_material": {"form": "added, 1.1 Å beyond the outermost plane of the face of TiN", "r²SCAN": {"guest_to_neighbours_A": {"Ti": [1.96, 1.96, 1.96]}, "largest_move_of_the_host_A": 0.08, "guest_Bader_charge_e": -1.28, "guest_Hirshfeld_moment_muB": 0.06, "change_in_work_function_eV": 0.0, "segregation_energy_eV": -4.46}, "PBEsol": {"guest_Hirshfeld_moment_muB": 0.01}, "RPBE": {"guest_Hirshfeld_moment_muB": 0.03}, "change_in_work_of_separation_eV_per_guest": {"r²SCAN": -1.69, "PBEsol": -1.72, "RPBE": -1.82}, "at_this_coverage": {"r²SCAN": {"J_m2": -0.2, "percent_of_the_clean_work": -5.0}}, "agreement": "The methods agree on the sign. In r²SCAN, PBEsol and RPBE it lowers the work of separation of the interface. They span 0.13 eV, or 7% of the largest."}, "notes_on_the_results": {"doubts": ["In r²SCAN, PBEsol and RPBE, on the faces, the cell without the guest is magnetic, and the guest can change its moments.", "The clean TiSi2 parts more easily within itself, so this isn't where the joint would break, and its own atoms may also gain by staying on the other face."]}}, "structure": {"about": "The lowest form at the interface, relaxed in r²SCAN, in Å, from the guest outwards. The interface is normal to z.", "cell": [[11.873, 4.132, 0.0], [2.315, 12.397, 0.0], [-0.488, -0.307, 22.745]], "atoms": "O 0.00 0.00 0.00; Ti 1.08 0.66 -1.45; Ti 1.43 -0.95 1.00; Ti 0.09 1.72 1.02; Ti -1.59 -0.75 0.96; Si -1.42 -0.88 -1.57; N -0.13 -1.66 2.22; N 1.49 0.73 2.23; N -1.39 0.93 2.23; Si 1.22 -2.36 -1.19; Si -1.32 2.40 -1.10; Ti -0.01 -0.01 3.44; Ti 3.01 1.38 1.02; Ti -0.21 -3.34 1.12; Si 3.30 -0.53 -1.13; Ti -2.78 1.89 1.09; Si 1.18 3.27 -1.29; Ti 0.07 -1.38 -3.46; Si -0.04 1.40 -3.52; Ti -3.50 0.68 -1.36; Ti -1.24 -3.42 -1.33; N 2.77 -1.90 2.23; N 0.25 3.35 2.25; N -3.02 -1.48 2.27; Si 2.44 0.05 -3.46; Si -2.35 0.10 -3.54; Si -3.69 -1.99 -1.10; Si 3.64 2.24 -1.27; Ti 1.59 2.40 3.46; Ti 2.88 -0.24 3.46; Ti -2.90 0.21 3.46; Ti 1.26 -2.62 3.47; Ti -1.64 -2.40 3.48; Ti -1.27 2.61 3.48; Ti 2.60 -3.57 1.05; Ti -1.18 4.25 1.19; Ti -4.40 -0.54 1.11; Ti -3.15 -3.17 1.06; Ti 1.71 4.14 1.01; Ti 4.34 -1.20 1.07; N 3.08 3.09 2.21; N 4.37 0.49 2.26; N -1.74 -4.05 2.28; N -4.29 1.15 2.23; Si -2.39 -2.72 -3.43; N 1.14 -4.30 2.26; N -2.69 3.55 2.27; Ti -2.36 2.79 -3.43; Si 2.41 -2.76 -3.43; N 1.36 -0.95 4.74; N 0.11 1.66 4.74; N -1.51 -0.73 4.74; Si -3.65 3.29 -1.13; Ti 2.40 2.77 -3.47; Si 1.48 -4.84 -1.17; Ti 3.74 -3.44 -1.39; Ti -1.07 5.02 -1.30; Si 0.12 -4.13 -3.36; Si 0.08 4.17 -3.40; Si 0.06 0.03 -5.59; N 2.97 1.45 4.75; N -2.79 1.88 4.73; N -0.25 -3.33 4.75; Si 4.72 1.38 -3.38; Ti -4.73 -1.36 -3.38; Ti 4.77 -1.37 -3.32; Si -3.55 -4.72 -1.10; Ti 4.58 3.78 1.04; Si -4.72 1.38 -3.52; Ti 4.47 2.17 3.50; Ti 4.13 -2.84 3.45; Ti -4.17 2.82 3.45; Ti 0.34 4.99 3.49; Ti -1.94 -5.68 1.08; Ti -4.51 -2.16 3.51; Ti -0.36 -5.01 3.48; Ti -2.35 -1.37 -5.58; Si 0.01 -2.78 -5.56; Si 2.37 1.38 -5.59; Ti -1.39 0.94 6.00; Ti 2.42 -1.37 -5.58; Ti 3.68 4.87 -1.36; Ti 1.49 0.72 6.03; Ti 0.02 2.80 -5.60; Ti -0.13 -1.66 6.04; Si -2.38 1.42 -5.63; N 1.80 5.75 2.26; Si 1.49 6.16 -1.13; N -4.62 -3.85 2.30; N 4.24 -1.17 4.74; N 1.72 4.05 4.76; N 2.63 -3.57 4.73; N -3.12 -3.12 4.77; N -4.40 -0.51 4.76; N -1.16 4.28 4.76; Ti 3.21 4.77 3.45; Ti -5.99 -2.88 1.20; Ti -3.25 -4.79 3.50; Ti -2.28 -5.49 -3.31; Ti 2.74 -1.88 6.00; Si 2.37 5.48 -3.41; Ti 0.21 3.33 6.03; Ti -3.00 -1.46 6.04; Si 5.99 3.47 -1.12; N 5.97 2.91 2.29; Si -4.67 -4.11 -3.36; Ti -5.97 -3.56 -1.29; Si -4.67 4.14 -3.49; Si -2.27 -4.12 -5.51; Si 4.83 4.16 -3.47; N 0.00 0.02 7.28; Si -4.70 0.00 -5.57; Ti 3.29 6.42 1.06; Ti -4.73 -5.51 1.06; Si 4.84 0.01 -5.53; Si -2.32 4.19 -5.58; Si 2.42 4.16 -5.57; Si 2.48 -4.09 -5.61; Ti 4.35 0.51 6.02; Ti -4.29 1.14 5.99; Ti -2.66 3.55 6.00; Ti 1.13 -4.28 6.02; Ti 3.10 3.12 6.06; Ti -1.74 -4.05 6.06; N 4.71 5.49 2.20; N -3.37 -6.46 2.29; N 4.59 3.83 4.76; N -1.86 -5.72 4.77; N -2.89 0.20 7.20; N 2.83 -0.23 7.25; N 1.60 2.38 7.25; Si -4.76 -2.78 -5.52; N 1.28 -2.64 7.23; N -1.28 2.62 7.24; Ti 0.07 -5.50 -5.54; Si 1.19 -0.70 -7.69; Si -0.03 5.53 -5.53; Ti 4.77 2.74 -5.56; Si 4.77 -2.74 -5.56; Ti -1.16 0.72 -7.71; N -1.63 -2.38 7.30; Ti -4.73 2.78 -5.62; Si -1.12 -2.04 -7.68; Si 1.24 2.08 -7.69; N -6.01 -2.90 4.77; Ti 6.08 4.56 3.46; Ti -6.13 -4.57 3.49; Si -3.56 -0.68 -7.69; Ti 3.60 0.66 -7.68; Ti 1.83 5.72 6.03; Ti -4.62 -3.84 6.05; Ti 1.22 -3.44 -7.71; Si -1.23 3.46 -7.74; Ti -1.49 -0.68 8.45; Si -5.85 -6.25 -1.15; Ti 0.09 1.74 8.48; Ti 1.37 -1.04 8.48; N 3.33 6.44 4.74; N -4.74 -5.51 4.76; Si -3.50 2.11 -7.75; N 4.14 -2.83 7.20; Si 6.00 6.22 -1.55; N -4.17 2.82 7.21; N -0.36 -4.99 7.24; Si 3.65 -2.06 -7.74; N 4.46 2.18 7.29; N -4.50 -2.17 7.27; N 0.31 5.00 7.27; Ti 6.23 6.22 0.93; Ti -2.80 1.86 8.30; Ti 5.96 2.89 6.06; Si -4.73 -6.90 -3.38; Ti 2.96 1.40 8.46; Ti -0.20 -3.32 8.44; Ti -3.53 -3.45 -7.64; Ti 4.75 6.92 -3.51; N -6.21 -6.25 2.29; Ti -4.69 -5.50 -5.54; Si 3.56 3.43 -7.67; Si -1.19 -4.86 -7.65; Si 4.73 5.50 -5.58; Ti 1.19 4.83 -7.69; N 3.21 4.76 7.30; Ti 4.82 7.16 3.44; N -3.24 -4.78 7.29; Ti -4.87 -7.18 3.50; Ti 4.26 -1.14 8.29; Ti 4.71 5.49 6.04; Ti -3.36 -6.45 6.05; Ti -4.40 -0.48 8.40; Ti 1.64 4.03 8.45; Ti 2.71 -3.60 8.41; Ti -1.26 4.31 8.42; Ti -3.15 -3.12 8.55; Ti 1.20 0.69 -9.79; Si -1.22 -0.71 -9.79; Si 6.00 2.06 -7.66; N 6.20 6.23 4.73; Si 1.23 -2.03 -9.85; Si -1.11 2.08 -9.88; Ti -6.35 -7.86 1.03; N 6.32 7.89 2.21; Ti -1.83 -5.72 8.44; Ti -1.14 -3.47 -9.75; Ti 4.64 3.84 8.56; Si -3.47 -6.19 -7.70; Si 1.19 3.41 -9.84; Si 3.52 -0.70 -9.87; N -6.10 -4.57 7.22; Ti -3.54 0.69 -9.87; N 6.08 4.58 7.25; Si 3.60 6.25 -7.68; Si -3.55 -2.06 -9.75; Si 3.63 2.07 -9.77; Ti -6.24 -6.24 6.00; Ti -6.01 -2.92 8.42; Si -0.54 0.89 10.76; Ti 5.96 4.83 -7.68; Si -5.94 -4.86 -7.69; Si 1.91 -0.13 10.76; Ti -0.57 -1.75 10.85; Si -2.89 -0.28 10.62; Si 1.19 -4.83 -9.87; Si -3.61 3.43 -9.90; Ti 3.29 6.43 8.40; Ti -1.16 4.82 -9.94; Ti 3.57 -3.44 -9.95; Si 1.63 -3.00 10.62; Ti -4.76 -5.56 8.47; N -6.37 -7.92 4.74; Si -0.19 3.67 10.61; N 4.82 7.16 7.23; N -4.89 -7.17 7.20; Ti 2.05 2.50 10.87; Ti -2.81 2.56 10.78; Ti 3.55 4.84 -9.77; Si -3.59 -4.80 -9.78; Si 4.33 0.95 10.61; Si -0.65 -4.50 10.66; Si 1.22 6.20 -9.85; Ti 4.22 -1.82 10.79; Ti 6.33 7.89 6.00; Si -2.89 -3.13 11.02; Si -5.18 0.95 10.63; Si 5.96 3.42 -9.76; Ti -5.92 -3.45 -9.85; Si 2.00 5.30 10.65; Ti -5.23 -1.69 10.85; Ti 6.22 6.28 8.46; Ti -5.89 -7.57 -7.73; Si 5.89 7.58 -7.75; Si 4.33 3.89 11.01; Si -5.20 -4.32 10.63; Ti -2.94 -5.85 10.87; Si -5.86 -6.17 -9.88; Si 6.00 6.17 -9.83; Ti -6.37 -7.91 8.43; Ti 4.36 6.56 10.83; Si -5.24 -7.15 10.64; Si 6.64 7.89 10.60"}, "notes_on_the_results": {"doubts": ["In r²SCAN, at the interface, the final single point has forces of up to 0.46 eV/Å, so the form may lie somewhat lower.", "In r²SCAN, PBEsol and RPBE, at the interface, the cell without the guest is magnetic, which may be an artefact."]}, "run_times": ["relaxations with the learned potential PET-MAD, which propose the guest's sites, 3 runs (96 to 259 atoms): 152 to 789 s each on 16 vCPUs (AMD EPYC).", "r²SCAN relaxation, 9 runs (96 to 97 atoms): 93 to 158 s each on 8 vCPUs (AMD EPYC).", "r²SCAN single point, with a search for lower electronic states, in the DFT code, 3 runs (96 to 97 atoms): 325 to 349 s each on 8 vCPUs (AMD EPYC).", "PBEsol stresses of the perfect crystal, for its lattice, in the DFT code (6 atoms): 76 s on 16 vCPUs (AMD EPYC).", "PBEsol single point, with a search for lower electronic states, in the DFT code, 2 runs (96 to 97 atoms): 181 to 206 s each on 8 vCPUs (AMD EPYC).", "RPBE stresses of the perfect crystal, for its lattice, in the DFT code (6 atoms): 59 s on 16 vCPUs (AMD EPYC).", "RPBE single point, with a search for lower electronic states, in the DFT code, 2 runs (96 to 97 atoms): 165 to 172 s each on 8 vCPUs (AMD EPYC).", "r²SCAN relaxation, 20 runs (259 to 260 atoms): 16 to 170 s each on one H200.", "r²SCAN relaxation, 3 runs (259 to 260 atoms): 20 to 25 s each on one H100.", "r²SCAN single point, with a search for lower electronic states, in the DFT code, 3 runs (259 to 260 atoms): 111 to 238 s each on one H100.", "r²SCAN single point, with a search for lower electronic states, in the DFT code, 7 runs (259 to 260 atoms): 99 to 139 s each on one H200.", "PBEsol single point, with a search for lower electronic states, in the DFT code, 5 runs (259 to 260 atoms): 117 to 199 s each on one H200.", "RPBE single point, with a search for lower electronic states, in the DFT code, 4 runs (259 to 260 atoms): 78 to 224 s each on one H200.", "RPBE single point, with a search for lower electronic states, in the DFT code (259 atoms): 208 s on one H100."]}